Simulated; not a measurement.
{"conductor": "Cu2Al3 (D513)", "space_group": "P-3m1 (164)", "shape": "a free-standing (10-10) film with both faces ending in Al", "atoms_in_the_bare_cut's_repeat": "Al25Cu16", "nominal_thickness_nm_at_r²SCAN's_lattice": 2.91, "series": ["The (10-10) films of Cu2Al3 (D513) with both faces ending in Al", "Conductors' bare films of about 3 nm in thickness"], "about": "The ballistic conductance counts the channels that are open along the current, with the atoms at rest. It's the most that this perfect periodic structure could pass, with ideal contacts, and isn't a resistivity: a real line conducts far less once it's longer than a mean free path, and roughness can scatter its surface's states most.", "method": "Plane-wave PAW DFT in VASP, in r²SCAN, PBEsol and RPBE, at 450 eV, with the datasets Al and Cu, about 15 Å of vacuum and no dipole correction. The structure is r²SCAN's, and in PBEsol and RPBE it's scaled evenly to that method's own bulk volume, without being relaxed again. The self-consistent run, which gives the work function, has a Gaussian smearing of 0.06 eV, and k-points that span 60 Å or more. In its fixed potential we took the bands and their slopes at 99 k-points in r²SCAN. Our own script then continued each level linearly across its cell of that mesh, found the chemical potential at 300 K, and averaged the number of open channels over the electrons' energies. The bulk's values are calculated likewise, along the same direction. The nominal thickness is that of a layer that holds the conductor's atoms at the bulk's mean volume for an atom. The excess energy is at 0 K, over as much of the bulk crystal as its atoms make, with the rest as Al metal. That is a lower bound, as the conductor may form a richer compound before it can stand beside that element. 1 fΩ m² is 10⁻¹⁵ Ω m², and one quantum is 77.5 µS.", "structure_found_by": "It's a flat cut through the crystal. It keeps r²SCAN's bulk lattice along its plane, in the shortest repeat. PBEsol relaxed all its atoms, both as cut and from a shaken start with no symmetry. The shaken one ended no lower, to within 11 meV, so r²SCAN then relaxed the other. Longer repeats and other packings weren't searched, so it needn't be the lowest form, and a real film might reconstruct or break up. r²SCAN's relaxation has 0.1 eV of smearing, and k-points that span 40 Å or more. With those it also tried a start with parallel moments and one with mixed signs. No moment of 0.1 μB stayed that lowers the cell by 3 meV, so the final runs start with no spin.", "tests": "Our sums gave free electrons' exact conductance within 1% in one, two and three dimensions, but they can miscount at a node or a small gap, usually upwards, unless the mesh there is very fine. Several metals' bulk conductances are within about 1% of those that a second code, our DFT code, gave by another method, and CoSi's and CuAl2's within 3%. A finer mesh moved most tested bulks' by at most about 1%. In seven films, of Cu, Ru, Mo, NiAl, MoP, CoSi and NbAs, a cutoff of 600 eV, 5 Å more vacuum, denser k-points or a finer mesh for the bands moved r²SCAN's conductance by at most 1.1%, its excess energy by 0.4% and its work function by 0.03 eV (0.7%). ", "lab_check": "The conductance hasn't been checked against measurements. The work functions missed our check, on 24 clean faces of ten elements, in films of 1.5 nm or more, against Derry, Kern and Worth's recommended values (as arXiv:1902.07811 quotes them). On average r²SCAN's were 0.28 eV (5.9%) off, PBEsol's 0.20 eV (4.2%) and RPBE's 0.41 eV (8.7%), mostly too low, where our mark was 5%. Their changes between faces were 38 to 43% off, against a mark of 35%, though about 89% had the right sign.", "results": {"r²SCAN": {"ballistic_conductance_along": {"[1-210]": {"in_quanta_of_2e2_over_h_per_nm_of_width": 19.8, "per_area_of_the_cross_section_per_fOhm_m2": 0.526, "the_bulk's_per_fOhm_m2": 0.547, "over_the_bulk's": 0.962, "quanta_with_the_chemical_potential_shifted_by_eV": {"-0.2": 20.4, "-0.1": 20.3, "+0.1": 19.7, "+0.2": 18.9}, "conductivity_over_the_bulk's_if_all_states_had_one_lifetime": 0.736}, "[0001]": {"in_quanta_of_2e2_over_h_per_nm_of_width": 13.3, "per_area_of_the_cross_section_per_fOhm_m2": 0.354, "the_bulk's_per_fOhm_m2": 0.532, "over_the_bulk's": 0.666, "quanta_with_the_chemical_potential_shifted_by_eV": {"-0.2": 14.6, "-0.1": 13.0, "+0.1": 13.0, "+0.2": 11.9}, "conductivity_over_the_bulk's_if_all_states_had_one_lifetime": 0.409}}, "density_of_states_at_the_chemical_potential_per_eV_and_atom_of_the_conductor": 0.259, "the_bulk's_density_of_states": 0.19, "work_function_eV": 4.43, "excess_energy_eV_per_atom": 0.088, "excess_energy_per_nominal_surface_J_m2": 1.42}, "PBEsol": {"lengths_scaled_by": 1.0001, "ballistic_conductance_along": {"[1-210]": {"in_quanta_of_2e2_over_h_per_nm_of_width": 20.6, "per_area_of_the_cross_section_per_fOhm_m2": 0.549, "the_bulk's_per_fOhm_m2": 0.58, "over_the_bulk's": 0.946, "quanta_with_the_chemical_potential_shifted_by_eV": {"-0.2": 20.9, "-0.1": 21.0, "+0.1": 20.5, "+0.2": 20.5}, "conductivity_over_the_bulk's_if_all_states_had_one_lifetime": 0.74}, "[0001]": {"in_quanta_of_2e2_over_h_per_nm_of_width": 14.0, "per_area_of_the_cross_section_per_fOhm_m2": 0.372, "the_bulk's_per_fOhm_m2": 0.572, "over_the_bulk's": 0.65, "quanta_with_the_chemical_potential_shifted_by_eV": {"-0.2": 15.3, "-0.1": 13.8, "+0.1": 13.7, "+0.2": 13.5}, "conductivity_over_the_bulk's_if_all_states_had_one_lifetime": 0.412}}, "density_of_states_at_the_chemical_potential_per_eV_and_atom_of_the_conductor": 0.281, "the_bulk's_density_of_states": 0.234, "work_function_eV": 4.37, "excess_energy_eV_per_atom": 0.087, "excess_energy_per_nominal_surface_J_m2": 1.4}, "RPBE": {"lengths_scaled_by": 1.0197, "ballistic_conductance_along": {"[1-210]": {"in_quanta_of_2e2_over_h_per_nm_of_width": 21.4, "per_area_of_the_cross_section_per_fOhm_m2": 0.56, "the_bulk's_per_fOhm_m2": 0.608, "over_the_bulk's": 0.921, "quanta_with_the_chemical_potential_shifted_by_eV": {"-0.2": 21.2, "-0.1": 21.0, "+0.1": 21.6, "+0.2": 21.4}, "conductivity_over_the_bulk's_if_all_states_had_one_lifetime": 0.728}, "[0001]": {"in_quanta_of_2e2_over_h_per_nm_of_width": 15.0, "per_area_of_the_cross_section_per_fOhm_m2": 0.391, "the_bulk's_per_fOhm_m2": 0.614, "over_the_bulk's": 0.637, "quanta_with_the_chemical_potential_shifted_by_eV": {"-0.2": 15.2, "-0.1": 14.2, "+0.1": 14.7, "+0.2": 14.4}, "conductivity_over_the_bulk's_if_all_states_had_one_lifetime": 0.397}}, "density_of_states_at_the_chemical_potential_per_eV_and_atom_of_the_conductor": 0.321, "the_bulk's_density_of_states": 0.274, "work_function_eV": 4.3, "excess_energy_eV_per_atom": 0.072, "excess_energy_per_nominal_surface_J_m2": 1.11}}, "agreement_on_the_conductance_per_area": {"[1-210]": {"range_across_methods_as_percent_of_their_mean": 6, "it_is": "below the bulk's in every method"}, "[0001]": {"range_across_methods_as_percent_of_their_mean": 10, "it_is": "below the bulk's in every method"}}, "inside_the_film": {"about": "In r²SCAN. The shares of the conductance along [1-210] weigh each state by its projections on the atoms' spheres, which favour d orbitals.", "layers": 25, "spacings_of_the_top_layers_in_the_bulk_and_here_A": [[1.182, 1.194], [1.182, 1.215], [1.182, 1.21]], "percent_of_the_conductance_by_layer_from_the_top": [["Al", 3.8], ["AlCu", 6.9], ["AlCu", 5.8], ["Al", 1.7], ["AlCu", 4.9], ["AlCu", 5.2], ["Al", 1.0], ["AlCu", 4.7], ["AlCu", 4.8], ["Al", 1.1], ["AlCu", 4.8], ["AlCu", 4.8], ["Al", 1.1], ["AlCu", 4.8], ["AlCu", 4.8], ["Al", 1.1], ["AlCu", 4.8], ["AlCu", 4.7], ["Al", 1.0], ["AlCu", 5.2], ["AlCu", 4.9], ["Al", 1.7], ["AlCu", 5.8], ["AlCu", 6.9], ["Al", 3.8]], "surface_states": {"about": "States with over three quarters of their weight within 5 Å of the outermost atoms. We haven't tested which of them are topological.", "percent_of_the_conductance": 9, "percent_of_the_atoms_that_lie_there": 39}}, "structure_in_r²SCAN": {"repeat_A": [[4.0963, 0.0, 0.0], [0.0, 4.9895, 0.0]], "currents'_directions": {"[1-210]": [1.0, 0.0, 0.0], "[0001]": [0.0, 1.0, 0.0]}, "atoms_A": [["Al", 0.0, -0.009, 7.383], ["Cu", 2.048, 4.264, 8.615], ["Al", 2.048, 1.769, 8.537], ["Cu", 0.0, 0.783, 9.836], ["Al", 0.0, 3.245, 9.747], ["Al", 2.048, 0.006, 11.001], ["Cu", 0.0, 4.203, 12.212], ["Al", 0.0, 1.754, 12.165], ["Cu", 2.048, 0.792, 13.392], ["Al", 2.048, 3.239, 13.384], ["Al", 0.0, -0.004, 14.578], ["Cu", 2.048, 4.184, 15.776], ["Al", 2.048, 1.739, 15.754], ["Cu", 0.0, 0.79, 16.954], ["Al", 0.0, 3.235, 16.956], ["Al", 2.048, -0.009, 18.14], ["Cu", 0.0, 4.189, 19.333], ["Al", 0.0, 1.743, 19.322], ["Cu", 2.048, 0.794, 20.51], ["Al", 2.048, 3.24, 20.518], ["Al", 0.0, 0.0, 21.7], ["Cu", 2.048, 4.195, 22.89], ["Al", 2.048, 1.75, 22.882], ["Cu", 0.0, 0.801, 24.067], ["Al", 0.0, 3.246, 24.078], ["Al", 2.048, 0.009, 25.26], ["Cu", 0.0, 4.2, 26.446], ["Al", 0.0, 1.755, 26.444], ["Cu", 2.048, 0.806, 27.624], ["Al", 2.048, 3.25, 27.646], ["Al", 0.0, 0.004, 28.822], ["Cu", 2.048, 4.198, 30.008], ["Al", 2.048, 1.751, 30.016], ["Cu", 0.0, 0.786, 31.188], ["Al", 0.0, 3.235, 31.235], ["Al", 2.048, -0.006, 32.399], ["Cu", 0.0, 4.206, 33.564], ["Al", 0.0, 1.745, 33.653], ["Cu", 2.048, 0.726, 34.785], ["Al", 2.048, 3.22, 34.863], ["Al", 0.0, 0.009, 36.017]]}, "run_times": ["r²SCAN relaxation of a bulk crystal, in VASP, 4 runs (1 to 5 atoms): 12 to 263 s each on 16 vCPUs (AMD EPYC).", "r²SCAN bands of a bulk crystal, in VASP (5 atoms): 396 s on 32 vCPUs (AMD EPYC).", "PBEsol relaxation of a bulk crystal, in VASP, 4 runs (1 to 5 atoms): 6 to 96 s each on 16 vCPUs (AMD EPYC).", "PBEsol bands of a bulk crystal, in VASP (5 atoms): 164 s on 32 vCPUs (AMD EPYC).", "RPBE relaxation of a bulk crystal, in VASP, 4 runs (1 to 5 atoms): 6 to 106 s each on 16 vCPUs (AMD EPYC, Intel Xeon).", "RPBE bands of a bulk crystal, in VASP (5 atoms): 156 s on 32 vCPUs (AMD EPYC).", "PBEsol relaxation of a film, in VASP, 2 runs (41 atoms): 1,860 to 2,488 s each on 32 vCPUs (AMD EPYC).", "r²SCAN relaxation of a film, in VASP (41 atoms): 5,395 s on 32 vCPUs (AMD EPYC).", "r²SCAN single point of a film, in VASP, 2 runs (41 atoms): 3,493 to 10,923 s each on 32 vCPUs (AMD EPYC, Intel Xeon).", "r²SCAN bands of a film, in VASP (41 atoms): 5,542 s on 32 vCPUs (AMD EPYC).", "r²SCAN single point of a bulk crystal, in VASP, 2 runs (1 to 5 atoms): 20 to 642 s each on 16 vCPUs (AMD EPYC).", "PBEsol bands of a film, in VASP (41 atoms): 2,712 s on 32 vCPUs (AMD EPYC).", "PBEsol single point of a bulk crystal, in VASP, 2 runs (1 to 5 atoms): 5 to 229 s each on 16 vCPUs (AMD EPYC).", "RPBE bands of a film, in VASP (41 atoms): 5,263 s on 32 vCPUs (Intel Xeon).", "RPBE single point of a bulk crystal, in VASP, 2 runs (1 to 5 atoms): 37 to 186 s each on 16 vCPUs (AMD EPYC, Intel Xeon)."]}